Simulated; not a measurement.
{"formula": "Ba5Er2Al2ZrO13", "space_group": "P6_3/mmc", "property": "Raman spectrum", "method": {"name": "harmonic modes at Γ, from force constants, Born charges and Raman tensors by perturbation theory in r²SCAN, with Placzek's formula for a powder's areas at 532 nm and 300 K, off resonance", "program": "Our DFT code, with our own scripts for the modes, their symmetries and their areas", "known_error": "In our tests on 40 insulators, half of 110 measured Raman lines were met within 1.4%, and nine in ten within 7%; none of those crystals had an imaginary mode at Γ."}, "notes": ["Strongest means of largest area. Widths aren't calculated, and a narrow line may stand taller.", "A mode whose frequency is imaginary or zero has no Raman strength.", "Only a few kinds of bond are examined in naming a mode's motion, so it may also stretch others.", "A negative frequency is an imaginary one.", "Our tests of these vibrations against measurement had no crystal with a partly filled 4f shell in the core.", "The remaining notes are on the crystal's structure and ground state.", "Er is calculated as trivalent, with its 4f electrons held in the core, so their moment and levels are left out. Its PAW file is pslibrary's, regenerated with an added f projector that was set by agreement with VASP.", "The gap in r²SCAN is usually too narrow, but the 4f levels that are left out, above all Pr's and Tb's, can really lie inside a wide gap, and make the real one narrower still."], "caution": "Some of these results are doubtful; see the notes after them.", "structure": {"cell": {"a": 5.951, "c": 24.916}, "sites": [["Ba", "2c", "1/3", "2/3", 0.25], ["Ba", "4e", 0, 0, 0.1374], ["Ba", "4f", "1/3", "2/3", 0.5417], ["Er", "4f", "1/3", "2/3", 0.1037], ["Al", "4f", "1/3", "2/3", 0.6808], ["Zr", "2a", 0, 0, 0], ["O", "2d", "1/3", "2/3", 0.75], ["O", "12k", 0.1627, 0.3254, 0.0503], ["O", "12k", 0.4949, 0.9898, 0.658]], "relaxed_in": "r²SCAN", "starting_structure": "a measured one from the Crystallography Open Database"}, "values": {"lines_allowed_by_symmetry": 30, "strongest_line_cm-1": null, "strongest_line_percent_of_area": null, "strongest_line_efficiency_1e-9_per_cm_per_sr": null, "total_efficiency_1e-9_per_cm_per_sr": null, "lines": [{"frequency_cm-1": -110, "symmetry": "E2g", "area_percent_of_strongest": null, "kinetic_energy_and_motion": "O 93%; bends Al₂O₇ groups"}, {"frequency_cm-1": 0, "symmetry": "E1g", "area_percent_of_strongest": null, "kinetic_energy_and_motion": "O 85%; turns Al₂O₇ groups"}, {"frequency_cm-1": 51, "symmetry": "E2g", "area_percent_of_strongest": null, "kinetic_energy_and_motion": "Ba 74%"}, {"frequency_cm-1": 62, "symmetry": "E1g", "area_percent_of_strongest": null, "kinetic_energy_and_motion": "Ba 76%, Er 16%"}, {"frequency_cm-1": 69, "symmetry": "E2g", "area_percent_of_strongest": null, "kinetic_energy_and_motion": "Ba 82%"}, {"frequency_cm-1": 89, "symmetry": "A1g", "area_percent_of_strongest": null, "kinetic_energy_and_motion": "Ba 91%"}, {"frequency_cm-1": 91, "symmetry": "E1g", "area_percent_of_strongest": null, "kinetic_energy_and_motion": "Ba 90%"}, {"frequency_cm-1": 91, "symmetry": "E2g", "area_percent_of_strongest": null, "kinetic_energy_and_motion": "Ba 92%"}, {"frequency_cm-1": 104, "symmetry": "E2g", "area_percent_of_strongest": null, "kinetic_energy_and_motion": "O 42%, Ba 30%, Er 18%"}, {"frequency_cm-1": 113, "symmetry": "E1g", "area_percent_of_strongest": null, "kinetic_energy_and_motion": "O 53%, Ba 24%, Er 21%"}, {"frequency_cm-1": 115, "symmetry": "A1g", "area_percent_of_strongest": null, "kinetic_energy_and_motion": "Ba 97%"}, {"frequency_cm-1": 129, "symmetry": "E2g", "area_percent_of_strongest": null, "kinetic_energy_and_motion": "O 87%"}, {"frequency_cm-1": 153, "symmetry": "A1g", "area_percent_of_strongest": null, "kinetic_energy_and_motion": "Er 82%"}, {"frequency_cm-1": 182, "symmetry": "E1g", "area_percent_of_strongest": null, "kinetic_energy_and_motion": "Er 53%, O 41%"}, {"frequency_cm-1": 188, "symmetry": "E2g", "area_percent_of_strongest": null, "kinetic_energy_and_motion": "Er 53%, O 37%"}, {"frequency_cm-1": 270, "symmetry": "E1g", "area_percent_of_strongest": null, "kinetic_energy_and_motion": "O 95%; bends Al₂O₇ groups"}, {"frequency_cm-1": 282, "symmetry": "E2g", "area_percent_of_strongest": null, "kinetic_energy_and_motion": "O 98%; bends Al₂O₇ groups"}, {"frequency_cm-1": 337, "symmetry": "E1g", "area_percent_of_strongest": null, "kinetic_energy_and_motion": "O 98%"}, {"frequency_cm-1": 338, "symmetry": "E2g", "area_percent_of_strongest": null, "kinetic_energy_and_motion": "O 98%"}, {"frequency_cm-1": 360, "symmetry": "A1g", "area_percent_of_strongest": null, "kinetic_energy_and_motion": "O 87%; bends Al₂O₇ groups"}, {"frequency_cm-1": 408, "symmetry": "A1g", "area_percent_of_strongest": null, "kinetic_energy_and_motion": "O 93%"}, {"frequency_cm-1": 417, "symmetry": "E1g", "area_percent_of_strongest": null, "kinetic_energy_and_motion": "Al 50%, O 49%; bends Al₂O₇ groups"}, {"frequency_cm-1": 439, "symmetry": "E2g", "area_percent_of_strongest": null, "kinetic_energy_and_motion": "O 55%, Al 43%; bends Al₂O₇ groups"}, {"frequency_cm-1": 542, "symmetry": "E1g", "area_percent_of_strongest": null, "kinetic_energy_and_motion": "O 99%; stretches Er–O and Zr–O"}, {"frequency_cm-1": 542, "symmetry": "E2g", "area_percent_of_strongest": null, "kinetic_energy_and_motion": "O 99%; stretches Er–O and Zr–O"}, {"frequency_cm-1": 563, "symmetry": "A1g", "area_percent_of_strongest": null, "kinetic_energy_and_motion": "Al 69%, O 31%; stretches Al–O symmetrically"}, {"frequency_cm-1": 744, "symmetry": "A1g", "area_percent_of_strongest": null, "kinetic_energy_and_motion": "O 97%; stretches Er–O and Zr–O"}, {"frequency_cm-1": 745, "symmetry": "E1g", "area_percent_of_strongest": null, "kinetic_energy_and_motion": "O 65%, Al 35%; stretches Al–O antisymmetrically"}, {"frequency_cm-1": 745, "symmetry": "E2g", "area_percent_of_strongest": null, "kinetic_energy_and_motion": "O 65%, Al 35%; stretches Al–O antisymmetrically"}, {"frequency_cm-1": 812, "symmetry": "A1g", "area_percent_of_strongest": null, "kinetic_energy_and_motion": "O 83%, Al 17%; stretches Al–O symmetrically"}], "optical_modes_by_where_symmetry_allows_them": {"Raman": "8A1g + 10E1g + 12E2g", "infrared": "10A2u + 12E1u", "neither Raman nor infrared": "2A1u + 2A2g + 10B1g + 2B1u + 2B2g + 9B2u + 11E2u"}, "mean_electronic_permittivity": 3.6}, "ground_state": {"method": "r²SCAN", "program": "our DFT code", "energy_above_hull_meV_per_atom": 10, "magnetic_order_without_4f_moments": "none"}, "notes_on_the_results": {"notes": ["By the unsettled areas, the line of largest area above 50 cm⁻¹, at 115 cm⁻¹ and of symmetry A1g, has an efficiency of 26.7 × 10⁻⁹ per cm and steradian, and 16% of the area of all the lines above 50 cm⁻¹. Together, they have 165 × 10⁻⁹ per cm and steradian.", "The line at 104 cm⁻¹ is 88% as strong as the strongest, so a small error could make them change places.", "No strongest line or area counts as a value, since the structure is unstable as calculated.", "In the vibration at 115 cm⁻¹, with the largest move of an atom taken as 0.1 Å, the first-order changes of length include −0.02 to +0.07 Å for Ba–O (2.74 to 3.02 Å long, and changing most at 2.74).", "For the three strongest lines by the unsettled areas, the sites with at least 15% of the kinetic energy are: Ba2 (96%) in the A1g line at 115 cm⁻¹; Ba2 (29%), O3 (25%) and Er (18%) in the E2g line at 104 cm⁻¹; O3 (77%) and Al (17%) in the A1g line at 812 cm⁻¹. An element's sites are numbered in the structure's order.", "With a least direct gap of only 2.95 eV in r²SCAN, the Raman strengths are rough, and in our test a gap of 1.2 eV gave ZnO the wrong strongest line. They grow fast as a gap narrows, so any error in the gap shows in them, and a laser of 2.33 eV that is near the real gap, or above it, gives other strengths, by resonance.", "An imaginary frequency means that in r²SCAN the crystal would distort along that vibration. Moving the atoms along the vibration at 110i cm⁻¹ would lower the space group to Cmcm, or further, depending on how its components are combined.", "An imaginary mode, E1u at 102i cm⁻¹, isn't Raman-active, and so isn't among the lines.", "Its harmonic spectrum, by frozen waves, has a mode of 111i cm⁻¹ at M, so the crystal may distort at 0 K, and all of this is for the undistorted structure."]}, "run_times": {"this_property": ["Our DFT code, r²SCAN DFPT Γ-point phonons, permittivity and Born charges with their ground state (46 atoms, 50 k-points, 72-point k-mesh for the field's response in a reduced basis): 36 min on 32 vCPUs (Intel Xeon).", "Our DFT code, r²SCAN DFPT Raman tensors and χ⁽²⁾ with their ground state, 2 runs (46 atoms): 49 min (50 k-points, 72-point k-mesh for the field's response in a reduced basis) and 54 min (16 k-points, 36-point k-mesh for the field's response in a reduced basis) on 32 vCPUs (Intel Xeon).", "Together these used 74 vCPU-hours."]}}